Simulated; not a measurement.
{"formula": "YGaS3", "space_group": "Ama2", "property": "self-trapping of a carrier as a small polaron", "of": {"carrier": "electron"}, "method": {"name": "r²SCAN+rVV10 supercell at one k-point, searched from several distortions in PBEsol, with the carrier's self-interaction avoided by taking its energy from an orbital of the distorted, neutral cell and its forces from a run with a twentieth of it", "program": "VASP 6.6.1, with our DFT code for the permittivities", "known_error": "In 34 cases in oxides and halides, of which only three were free holes, it agreed with measurement on whether a carrier traps itself."}, "notes": ["A starting distortion around a single atom was calculated for Y and Ga, and for no other element.", "Only a few of the crystal's bonds and sites were distorted, so a trap elsewhere isn't ruled out.", "The remaining notes are on the crystal's structure and ground state.", "The gap in r²SCAN+rVV10 is typically 20 to 30% too narrow, by our tests."], "structure": {"cell": {"a": 3.861, "b": 20.722, "c": 6.328}, "sites": [["Y", "4b", 0.25, 0.1698, 0], ["Ga", "4b", 0.25, 0.3834, 0.0646], ["S", "4b", 0.25, 0.0713, 0.7063], ["S", "4b", 0.25, 0.2822, 0.2301], ["S", "4b", 0.25, 0.39, 0.7133]], "relaxed_in": "r²SCAN+rVV10", "starting_structure": "a calculated one from the Alexandria database"}, "values": {"trapping_energy_eV": 0.0}, "ground_state": {"method": "r²SCAN+rVV10", "program": "our DFT code", "energy_above_hull_meV_per_atom": 63, "magnetic_order": "none"}, "notes_on_the_results": {"notes": ["The supercell has 50 atoms, and its images lie 10.0 Å apart. In that cell, at one mean-value k-point, away from Γ, VASP relaxed three starting distortions with PBEsol, in which none bound the electron, and then the likeliest of them with r²SCAN+rVV10. In r²SCAN+rVV10, at that k-point, the undistorted cell's lowest empty orbital is 51% on Y, 31% on Ga and 19% on S, counting only what lies within spheres about the atoms, which would miss much of it if it is s-like.", "No self-trapped electron was found. From the likeliest starting structure it spread too far to count as localised in both functionals, even when the forces that it exerts on the atoms were artificially increased. So the trapping energy is given as 0. A large polaron, wider than the cell, isn't ruled out."]}, "run_times": {"this_property": ["Our DFT code, r²SCAN single point, 2 runs (10 atoms): 8 s (36 k-points) and 15 s (144 k-points) on 4 vCPUs (AMD EPYC).", "Our DFT code, r²SCAN single point with band energies, 2 runs (10 atoms, 36 k-points): 12 s (bands at 9 k-points) and 25 s (bands at 61 k-points) on 4 vCPUs (AMD EPYC).", "Our DFT code, r²SCAN DFPT Γ-point phonons, permittivity and Born charges with their ground state (10 atoms, 60 k-points, further k-points of its own for the field's response): 22 s on 16 vCPUs (AMD EPYC).", "pydefect, finite-size charge corrections, 2 runs: 2 s each on 4 vCPUs (AMD EPYC)."]}}